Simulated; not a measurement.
{"formula": "CrNiPt6", "space_group": "P4/mmm", "property": "orbital make-up of the electronic states", "method": {"name": "r²SCAN, with Löwdin's projections of the states", "program": "our DFT code", "known_error": "In our tests on 61 crystals, our DFT code and VASP agreed within 0.05 eV on a centre and 1 point on a share nine times in ten, but another choice of orbitals often changes a share by 10 to 60% of itself, and typically moves a centre by 0.1 eV, or by 0.3 for an early metal's d and 0.7 for a metal's p."}, "notes": ["Our DFT code projects the states on free atoms' orbitals, made orthogonal by Löwdin's method, and our own script averages over energy, so counts and shares are approximate.", "A shell's centre is the mean energy of the middle 80% of its filled states, over all its element's atoms, and its marks are the means around their 10% and 90% points. Its count includes its share of the bonds, so a formally empty shell has one too.", "Energies are from the Fermi level, and states are counted down to −12 eV, or −17 for Cr 3d. A shell may have gaps between its marks, so its centre is a mean and needn't be a level. Weight in a distant band can pull a mark far out, and the centre too.", "Densities of states are of both spins, and are converged to about 5%, except beside narrow peaks and in dips. Those at the Fermi level are averaged over about 0.1 eV, so beside a steep edge they take in its tail.", "The rest of the states lies in shells that aren't named, such as most elements' outer s, or in no orbital, as between the atoms. Most metals' empty p shells aren't projected on, so their neighbours' counts and shares take in part of that weight.", "These states are calculated without spin–orbit coupling, which would split Pt 5d.", "The remaining notes are on the crystal's structure and ground state.", "r²SCAN puts the magnetic metals Cr, Fe and Co too low in energy beside many of their compounds, so one that has been made can seem unstable, most of all where that element is among its competing phases.", "r²SCAN can give a metal moments that are too large, or that the real one lacks, and can choose the wrong order."], "values": {"filled_shells": {"Cr 3d": {"electrons_per_atom": 4.9, "centre_eV": -2.24, "lower_mark_eV": -5.4, "upper_mark_eV": -0.4}, "Ni 3d": {"electrons_per_atom": 8.7, "centre_eV": -1.99, "lower_mark_eV": -4.1, "upper_mark_eV": -0.5}, "Pt 5d": {"electrons_per_atom": 8.9, "centre_eV": -3.68, "lower_mark_eV": -6.2, "upper_mark_eV": -1.0}}, "states_at_the_fermi_level_per_eV_per_atom": 1.25, "mean_states_per_eV_per_atom_in_ranges_from_the_fermi_level": {"−1.5 to 0 eV": 1.22, "−0.3 to 0 eV": 1.19, "0 to 0.3 eV": 1.25, "0 to 1.5 eV": 0.58}, "shares_at_the_fermi_level_percent": {"Pt 5d": 64, "Ni 3d": 19, "Cr 3d": 12, "the rest": 5}, "states_at_the_fermi_level_per_eV_per_atom_of_its_element": {"Cr 3d": 1.22, "Ni 3d": 1.85, "Pt 5d": 1.06}}, "structure": {"cell": {"a": 3.876, "c": 7.745}, "sites": [["Cr", "1a", 0, 0, 0], ["Ni", "1b", 0, 0, 0.5], ["Pt", "1c", 0.5, 0.5, 0], ["Pt", "1d", 0.5, 0.5, 0.5], ["Pt", "4i", 0, 0.5, 0.2521]], "relaxed_in": "r²SCAN", "starting_structure": "a calculated one from the Alexandria database"}, "ground_state": {"method": "r²SCAN", "program": "our DFT code", "energy_above_hull_meV_per_atom": 2, "magnetic_order": "antiferromagnetic"}, "notes_on_the_results": {"notes": ["Within 1.5 eV of the Fermi level the density of states, per eV and atom and averaged over about 0.1 eV, is highest (1.48) at −1.15 eV. Within 1.5 eV of the Fermi level it is lowest (0.14) at the upper end of that range."]}, "run_times": {"this_property": ["Our DFT code, r²SCAN single point with density of states (16 atoms, 245 k-points, 1,296-point k-mesh for the density of states, spin-polarised): 35 s on 16 vCPUs (AMD EPYC)."]}}